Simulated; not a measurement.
{"step": "Cu(hfac)* → Cu(CF3C(O)CC(CF3)O)* + H*", "abbreviations": {"hfac": "hexafluoroacetylacetonate, C5HO2F6"}, "face": "θ-CuAl₂(001)", "about": "Part of a network of reactions for the thermal atomic layer deposition of CuAl2 on itself. The slab was cut from the crystal at rev-vdW-DF2's lattice (a = 6.044, c = 4.870 Å), and is 7.1 Å thick, with its lowest 55% of atoms held and Al outermost. In rev-vdW-DF2 it had the lowest surface energy of 29 endings of 9 low-index faces that aren't polar, each in its smallest cell, at chemical potentials midway between those of the film's equilibria with its two neighbouring solids. In rev-vdW-DF2's tests of this slab with Cl, CO and an adatom, a finer k-mesh than the energies' moved an energy of adsorption by up to 0.07 eV (5.8%), a wider cell (where the site was the same) by 0.02 eV (1.8%), and more held layers by 0.10 eV (8.0%), where the percentages are of those energies' mean size. The film is taken to be this form of the crystal, though it may grow in another, or be amorphous.", "method": "Plane-wave PAW DFT in our DFT code. rev-vdW-DF2 made the structures and vibrations, from starts that learned potentials proposed, and r²SCAN+rVV10, optB88-vdW and RPBE are single points on those structures. optB88-vdW is close kin to rev-vdW-DF2, so their agreement shows little, and RPBE has no dispersion, so it binds large fragments too weakly. A star marks what is adsorbed. Each fragment is alone in its cell on a clean face, where a film that grows is crowded and rough. Energies are electronic, with no zero-point energy unless they say so. The slab is Al80Cu30, with its lowest 60 atoms held, in a cell of 1.83 nm² by 25 Å, with a dipole correction. Its k-mesh is 2×2 shifted for structures and 3×3 for energies, which are extrapolated from a Gaussian smearing of 0.2 eV. Each energy had a search for lower electronic states. rev-vdW-DF2's also tested for a magnet, and the other methods have spin only where it found one. Wavenumbers are with the slab held still, so by the reduced mass the stretch of a bond to one of its atoms is too low, by up to about half where that atom is much the lighter. Reactants and products are each at their lowest found, and apart, from runs that aren't among those timed here. Atoms count as bonded within 1.22 times the sum of their covalent radii plus 0.1 Å, and hollows of different stacking aren't told apart.", "search": "The learned potential PET-MAD began 18 scans and 40 guesses with the bonds half made, and refined the lowest, which it also tried at 24 other places. Another learned potential climbed from 32 copies of the lowest tops. DFT tried 4 of the lowest paths, and a lower one may exist. Moves between sites and conformers are taken to be faster than the step. One calculator jumped between all these structures, which is the likely cause of any warning on its trajectory's energy.", "known_errors": ["Against 15 barriers of small molecules on Ru, Rh, Ir and NiAl, derived from measurements (three are those of functionals that match molecular beams, one of them RPBE), the mean absolute error was 0.41 eV (46% of the mean size) in rev-vdW-DF2, 0.50 (55%) in r²SCAN+rVV10, 0.35 (39%) in optB88-vdW and 0.16 (18%) in RPBE. On average rev-vdW-DF2 put the 7 from the gas 0.56 eV (77%) too low, the 5 splittings on the surface 0.29 eV (31%) too low and the 3 recombinations 0.28 eV (22%) too high. In rev-vdW-DF2, 29 differences between them of over 0.2 eV (0.87 on average) were 58% off, and 86% had the right sign. So rev-vdW-DF2 missed our pass mark (0.2 eV and 25%, with differences under 50% off and 85% right in sign). RPBE met it. Trends between faces are barely tested. No measured case had a halogen, a precursor or a large ligand, or was on Mo or a silicide.", "In all 26 whole reactions that were checked against tabulated enthalpies (of metal halides, carbonyls and RuO₄), all four methods put the way from the gaseous precursor to the film too far uphill, by a mean 1.6 to 1.9 eV a molecule (47% to 57% of the mean size). Their spread doesn't show this error, and how it's shared among the steps is unknown.", "A random 162 steps were searched again on PET-MAD alone, about three times as hard and from another seed. In rev-vdW-DF2 its top was over 0.1 eV lower (about 14% of a typical barrier) in 24, and that much higher in 11. Only 10 of the lower ones were converged saddles that lead to the products, and those were at most 0.5 eV lower.", "As a test of the program alone, VASP made r²SCAN+rVV10 single points on the same structures for 1099 steps of smaller fragments without spin. Its barriers differed from our DFT code's by a mean 0.004 eV (0.6% of their mean size), and by at most 0.03."], "outcome": "The top is a saddle that was converged on DFT's forces, with a negative curvature along its mode. DFT relaxations from its two sides gave the structures before and after it. Those could stop at 0.05 eV/Å, so either may be a shelf and no true minimum.", "top_above_the_reactants_eV": {"rev-vdW-DF2": 2.15, "r²SCAN+rVV10": 2.27, "optB88-vdW": 2.18, "RPBE": 2.18, "range": "0.12 eV, 5% of their mean size (0.12 eV without RPBE)"}, "reaction_energy_eV": {"rev-vdW-DF2": 0.97, "r²SCAN+rVV10": 1.15, "optB88-vdW": 0.91, "RPBE": 0.81, "range": "0.34 eV, 35% of their mean size (0.24 eV without RPBE)", "signs": "agree"}, "rates": {"about": "By transition-state theory, at kT/h over the highest in free energy of the top and the two sides, with no tunnelling, diffusion or count of equivalent paths. Where two fragments meet, a constant is per site, and is to be multiplied by both coverages. The adsorbate's atoms vibrate harmonically on a rigid slab, with imaginary modes and those under 50 cm⁻¹ raised to that, which understates the entropy of what is loosely bound.", "°C": [200, 300, 400], "forward": {"rev-vdW-DF2_zero_point_change_to_the_top_eV": -0.19, "rev-vdW-DF2_prefactor_over_the_top_at_300_°C_per_s": "2.5e+13", "log10_rate_constant_per_s": {"rev-vdW-DF2": [-7.6, -3.8, -1.2], "r²SCAN+rVV10": [-8.9, -4.9, -2.1], "optB88-vdW": [-8.0, -4.1, -1.5], "RPBE": [-7.9, -4.1, -1.4], "range": [1.3, 1.1, 0.9], "range_without_RPBE": [1.3, 1.1, 0.9]}}, "backward": {"rev-vdW-DF2_zero_point_change_to_the_top_eV": -0.03, "rev-vdW-DF2_prefactor_over_the_top_at_300_°C_per_s": "1.7e+13", "log10_rate_constant_per_s": {"rev-vdW-DF2": [1.0, 3.2, 4.7], "r²SCAN+rVV10": [1.6, 3.7, 5.1], "optB88-vdW": [0.0, 2.4, 4.0], "RPBE": [-1.0, 1.5, 3.3], "range": [2.6, 2.2, 1.8], "range_without_RPBE": [1.6, 1.3, 1.1]}}}, "in_rev-vdW-DF2": {"apart": {"Cu(hfac)*": "Cu to 3 Al and 1 Cu; O to 1 Al; C to 1 Al; O to 2 Al", "Cu(CF3C(O)CC(CF3)O)*": "Cu to 4 Al and 1 Cu; O to 2 Al; C to 1 Al; O to 1 Al", "H*": "H to 1 Al"}, "along_the_path": {"before": {"eV_against_the_top_on_the_structures_mesh": -2.13, "parting_C4–H5_Å": 1.1, "bonded": "Cu to 3 Al and 1 Cu; O to 1 Al; C to 1 Al; O to 2 Al"}, "top": {"eV_against_the_top_on_the_structures_mesh": 0.0, "parting_C4–H5_Å": 1.93, "bonded": "Cu to 3 Al; O to 1 Al; C to 1 Al; O to 2 Al"}, "after": {"eV_against_the_top_on_the_structures_mesh": -1.18, "parting_C4–H5_Å": 3.59, "bonded": "Cu to 3 Al; O to 1 Al; H to 1 Al; C to 1 Al; O to 2 Al"}}, "at_the_top": {"bonds_to_the_slab_Å": {"Cu1–Al(s)": [2.37, 2.44, 2.5], "O2–Al(s)": [1.83], "C6–Al(s)": [2.17], "O7–Al(s)": [1.89, 1.91]}, "own_bonds_Å": {"O2–C3": 1.34, "Cu1–C4": 2.0, "C3–C4": 1.38, "Cu1–H5": 1.53, "C4–C6": 1.46, "C6–O7": 1.47, "C6–C8": 1.53, "C8–F9": 1.35, "C8–F10": 1.37, "C8–F11": 1.35, "C3–C12": 1.52, "C12–F13": 1.36, "C12–F14": 1.36, "C12–F15": 1.35}, "bader_charge_e": -3.48, "bader_charges_e": {"Cu1": -0.7, "O2": -1.32, "C3": 0.62, "C4": -0.19, "C6": -0.0, "O7": -1.42, "C8": 1.72, "F9": -0.62, "F10": -0.66, "F11": -0.63, "C12": 1.73, "F13": -0.64, "F14": -0.61, "F15": -0.64}, "work_function_eV": {"clean": 4.06, "with_it": 4.7}, "largest_move_of_a_slab_atom_Å": 0.43, "wavenumbers_cm-1": "774i 41 45 49 57 58 72 104 116 137 152 158 201 203 230 265 288 335 345 403 408 452 479 485 501 519 549 579 618 647 660 685 736 799 902 1014 1045 1060 1098 1101 1148 1185 1219 1464 1727", "structure_Å": "Cu1 0.00 0.00 1.55; O2 -1.88 -2.88 2.04; C3 -1.35 -1.80 2.63; C4 -1.74 -0.50 2.40; H5 -0.74 1.13 2.27; C6 -3.02 -0.04 1.89; O7 -2.93 1.26 1.20; C8 -4.03 0.13 3.03; F9 -3.60 0.98 4.00; F10 -5.22 0.65 2.58; F11 -4.29 -1.06 3.61; C12 -0.33 -2.15 3.71; F13 0.57 -3.08 3.29; F14 -0.97 -2.69 4.78; F15 0.36 -1.08 4.16; Al(s) 0.93 -1.59 0.06; Al(s) -1.48 1.13 -0.03; Al(s) 1.61 1.16 0.04; Al(s) -1.47 -3.43 0.35; Al(s) -3.67 -1.30 0.24; Al(s) -4.30 1.88 0.07"}}, "notes": ["Whatever has over nine atoms other than H is in a wider cell than the rest. Each energy is taken against its own cell's clean slab."], "run_times": ["a search for a fragment's poses with the learned potential PET-MAD (125 atoms): 1,540 s on 16 vCPUs (AMD EPYC).", "a search for a step's saddles with the learned potential PET-MAD (125 atoms): 2,375 s on 16 vCPUs (AMD EPYC).", "rev-vdW-DF2 search for a saddle and its ends in our DFT code, with the learned potential PET-MAD choosing the steps, 2 runs (125 atoms): 1,231 to 1,527 s each on 16 vCPUs (AMD EPYC).", "rev-vdW-DF2 relaxation of a slab in our DFT code (110 atoms): 31 s on 16 vCPUs (AMD EPYC).", "rev-vdW-DF2 single point on a slab in our DFT code, with a search for lower electronic states, 3 runs (110 to 125 atoms): 31 to 451 s each on 16 vCPUs (AMD EPYC).", "r²SCAN+rVV10 single point on a slab in our DFT code, with a search for lower electronic states, 2 runs (110 to 125 atoms): 165 to 238 s each on 16 vCPUs (AMD EPYC).", "optB88-vdW single point on a slab in our DFT code, with a search for lower electronic states, 2 runs (110 to 125 atoms): 66 to 85 s each on 16 vCPUs (AMD EPYC).", "RPBE single point on a slab in our DFT code, with a search for lower electronic states, 2 runs (110 to 125 atoms): 41 to 85 s each on 16 vCPUs (AMD EPYC).", "searches for saddles and their ends with a learned potential, and not DFT (125 atoms): 32 s on one shared H100.", "rev-vdW-DF2 force constants of an adsorbate by finite differences in our DFT code, 3 runs (125 atoms): 764 to 884 s each on 16 vCPUs (AMD EPYC, Intel Xeon)."]}